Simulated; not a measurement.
{"formula": "CmSI", "space_group": "R-3m", "property": "one free layer's structure and bands, and the energy to peel it off the crystal", "method": {"name": "r²SCAN+rVV10, with HSE06 for the gap that is marked so", "program": "dft", "known_error": "Layers with moments or a Hubbard U are all but untested against measurement, and in our tests of r²SCAN+rVV10 on others its exfoliation energies lay within the wide scatter of measurements for three crystals and 35% under the one measurement for a fourth, the gaps of 11 monolayers were on average a fifth narrower than tunnelling spectra give on a substrate (which itself narrows them), and the ionisation energies of three dichalcogenides were within 0.15 eV of the usual values on a substrate, so that with the narrow gaps their affinities came out 0.4 to 0.6 eV too large, while wide-gap BN's ionisation energy was 1.5 eV too small. Those tests were all without HSE06."}, "notes": ["The gap is called direct or indirect in the zone of the layer's magnetic cell.", "X lies along the layer's a, and Y along its b.", "Here k is in the reciprocal vectors of the layer's cell.", "The layer's other figures leave out spin–orbit coupling.", "The free layer keeps the order of spins that it has within the crystal, and no other was tried.", "The shortest contact between the crystal's layers is I–I.", "The layer was relaxed with about 14 Å of vacuum between its images, keeping its symmetry, and wasn't tested for distortions or unstable vibrations. Its cell is converged to about 0.3% by its stress, with any steps made between relaxations in fixed cells.", "The space group and the ground state are the bulk crystal's, as are the sizes of the errors in the later notes, though their warnings about the method hold for the layer too.", "The remaining notes are on the crystal's structure and ground state.", "Nearly all the compounds of Cm from which the hull is built are copies of like elements' compounds, so a missing competing phase is likelier than usual.", "The gap in r²SCAN+rVV10 is typically 20 to 30% too narrow, by our tests.", "With spin–orbit coupling a gap in r²SCAN+rVV10 is usually too narrow, so it needn't be nearer the real one than the gap without.", "r²SCAN+rVV10 can choose the wrong magnetic order, or give one to a crystal that really has none."], "caution": "Some of these results are doubtful; see the notes after them.", "values": {"exfoliation_energy_meV_per_Å2": 12.3, "exfoliation_energy_meV_per_atom": 37, "layer_band_gap_eV": 2.74, "layer_gap_is_direct": null, "layer_least_direct_gap_eV": 2.81, "layer_least_direct_gap_at": "a point 0.3 of the way from Γ to X", "layer_band_gap_hse06_eV": 3.67, "layer_band_gap_with_spin_orbit_eV": 2.53, "layer_ionisation_energy_eV": 6.61, "layer_electron_affinity_eV": 3.87, "layer_magnetic_order": "antiferromagnetic", "layer_thickness_between_outermost_nuclei_Å": 7.59, "layer_strain_when_freed_percent": 0.0, "layer_spacing_in_the_crystal_Å": 10.9, "shortest_contact_between_layers_Å": 4.23}, "structure": {"free_layer": {"layer_group_in_its_standard_setting": "p-3m1", "cell": {"a": 4.555, "b": 7.859, "gamma": 90.0}, "columns": ["element", "x", "y", "height_Å", "moment_within_its_sphere_μB"], "atoms": [["Cm", 0.0014, 0.3338, -1.796, 6.68], ["Cm", 0.5014, 0.8338, -1.796, -6.68], ["Cm", 0.0014, 0.6662, 1.796, -6.68], ["Cm", 0.5014, 0.1662, 1.796, 6.68], ["S", 0.0014, 0.6675, -1.029, 0.01], ["S", 0.5014, 0.1675, -1.029, -0.01], ["S", 0.0014, 0.3325, 1.029, -0.01], ["S", 0.5014, 0.8325, 1.029, 0.01], ["I", 0.0014, 0.0004, -3.796, 0.0], ["I", 0.5014, 0.5004, -3.796, 0.0], ["I", 0.0014, 0.9996, 3.796, 0.0], ["I", 0.5014, 0.4996, 3.796, 0.0]], "relaxed_in": "r²SCAN+rVV10"}, "bulk_crystal": {"cell": {"a": 4.546, "c": 32.693}, "sites": [["Cm", "6c", 0, 0, 0.1118], ["S", "6c", 0, 0, 0.1981], ["I", "6c", 0, 0, 0.3841]], "relaxed_in": "r²SCAN+rVV10", "starting_structure": "a guess, made by putting other elements into another crystal's structure, with its cell estimated from like compounds, by learned potentials and a fit to DFT's volumes"}}, "ground_state": {"method": "r²SCAN+rVV10", "program": "dft", "energy_above_hull_meV_per_atom": 0, "magnetic_order": "antiferromagnetic"}, "notes_on_the_results": {"notes": ["The layer's gap comes out indirect, with its valence top at a point near k = (0.01, 0.24) and its conduction bottom at a point 0.7 of the way from Γ to X, but by under 0.1 eV, too little for the method to settle.", "In HSE06, by the DFT code, at the same positions and without spin–orbit coupling, the layer's gap is 3.67 eV. The crystal's gap in HSE06 is 3.41 eV.", "In the DFT code's r²SCAN+rVV10, the layer's gap is 2.53 eV with spin–orbit coupling and 2.74 eV without. The run with the coupling was started with the spins along the layer's normal.", "The cell given is the layer's magnetic one, with 2 times the area of its chemical cell.", "The layer keeps about the crystal's gap, which suggests that its f electrons fill the same orbitals. If they don't, the exfoliation energy may be far off."]}, "run_times": {"this_property": ["r²SCAN+rVV10 single point, 5 runs (12 atoms, 45 k-points, spin-polarised): 28 to 48 s each on 16 vCPUs, summing to 3.1 min.", "r²SCAN+rVV10 single point, 2 runs (12 atoms, 15 k-points, spin-polarised, cell with vacuum): 2.1 to 2.6 min each on 4 vCPUs (Intel Xeon).", "r²SCAN+rVV10 relaxation in a fixed cell, 3 runs (12 atoms, 15 k-points, spin-polarised, cell with vacuum, 3 steps): 61 to 80 s each on 16 vCPUs, summing to 3.4 min.", "r²SCAN+rVV10 single point with band energies, 7 runs (12 atoms, 15 k-points, spin-polarised, cell with vacuum): from 27 s (bands at 17 k-points) to 94 s (bands at 59 k-points) on 16 vCPUs, summing to 7.5 min.", "HSE06 single point with band energies (12 atoms, 15 k-points, bands at 4 k-points, spin-polarised, cell with vacuum): 7.0 min on 32 vCPUs (Intel Xeon).", "HSE06 single point with band energies (12 atoms, 25 k-points, bands at 4 k-points, spin-polarised): 3.7 min on 16 vCPUs (AMD EPYC).", "r²SCAN+rVV10+SOC single point with band energies, 2 runs (12 atoms, 15 k-points, cell with vacuum): 3.7 min (bands at 15 k-points) and 16 min (with a search for the band edges over many further k-points) on 16 vCPUs.", "Together these used 14 vCPU-hours."]}}